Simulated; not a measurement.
{"formula": "Ni2HfGeO6", "space_group": "R3", "property": "relaxed structure and formation energy", "method": {"name": "r²SCAN+U (U = 2.4 eV on Ni)", "program": "dft", "known_error": "On oxides and halides with a U in our tests, it missed measured formation enthalpies by 0.03 eV per atom and volumes by 1% on average. Its competing phases and elements may have used any of our builds. Put on one zero, their energies agreed within 0.13 meV per atom in nine of ten, but about one magnetic run in fifty ended in another state."}, "notes": ["A learned potential took the relaxation's first steps, and DFT finished it. No distortion of lower symmetry was looked for, except any that an order of spins or orbitals brings, so the crystal may be unstable against one.", "The values with spin–orbit coupling rest on a further run, with no atom moved and the spins started along c. All the others leave it out.", "The hull is built from a list of measured and predicted phases of these elements, in the same method. Most of those were relaxed by a learned potential and then loosely by DFT, which in a few left the potential's cell as it was.", "The energies of the metals with a U, and of O₂, F₂ and Cl₂, each have a shift that is fitted to measured formation enthalpies.", "A label such as Ni1 counts that element's sites, in the structure's order.", "Our list of phases has no other structure of this formula, so none was compared.", "In our tests on oxides of divalent Mn or Ni, the gap in r²SCAN with a U was mostly too narrow, by up to 1.8 eV.", "r²SCAN+U can choose the wrong magnetic order, or give one to a crystal that really has none."], "structure": {"cell": {"a": 5.088, "c": 13.811}, "sites": [["Ni", "3a", 0, 0, 0], ["Ni", "3a", 0, 0, 0.4951], ["Hf", "3a", 0, 0, 0.2031], ["Ge", "3a", 0, 0, 0.6987], ["O", "9b", 0.0331, 0.335, 0.7646], ["O", "9b", 0.0464, 0.6756, 0.272]], "relaxed_in": "r²SCAN+U (U = 2.4 eV on Ni)", "before_relaxation": {"source": "a calculated one from the Alexandria database", "space_group": "R3", "cell": {"a": 5.136, "c": 13.912}, "sites": [["Ni", "3a", 0, 0, 0], ["Ni", "3a", 0, 0, 0.4958], ["Hf", "3a", 0, 0, 0.2039], ["Ge", "3a", 0, 0, 0.7004], ["O", "9b", 0.0351, 0.3369, 0.7665], ["O", "9b", 0.0464, 0.6782, 0.2731]]}}, "values": {"formation_energy_eV_per_atom": -2.193, "energy_above_hull_meV_per_atom": 88, "band_gap_eV": 3.83, "gap_is_direct": false, "least_direct_gap_eV": 3.89, "density_g_per_cm3": 7.47, "volume_Å3_per_atom": 10.32, "magnetic_order": "ferrimagnetic", "kind_of_order_is_decided_in_this_method": true, "net_moment_μB_per_formula_unit": 0.0, "formation_energy_with_spin_orbit_eV_per_atom": -2.191, "band_gap_with_spin_orbit_eV": 3.82, "dimensions_of_bonding": 3, "is_polar": true, "nearest_neighbours_Å": {"Ge–O": 1.86, "Hf–O": 2.02, "Ni–O": 2.03}, "neighbours": {"Ni1": "6 O (3 at 2.03 and 3 at 2.11 Å) [NiO₆ octahedron, angles 80 to 104°]", "Ni2": "6 O (3 at 2.06 and 3 at 2.12 Å) [NiO₆ octahedron, angles 74 to 103°]", "Hf": "6 O (3 at 2.02 and 3 at 2.17 Å) [HfO₆ octahedron, angles 80 to 100°]", "Ge": "6 O (3 at 1.86 and 3 at 1.97 Å) [GeO₆ octahedron, angles 82 to 98°]", "O1": "1 Ge at 1.86 Å, 2 Ni at 2.06 and 2.11 Å and 1 Hf at 2.17 Å", "O2": "1 Ge at 1.97 Å, 1 Hf at 2.02 Å and 2 Ni at 2.03 and 2.12 Å"}, "shortest_distances_of_other_pairs_Å": {"Ni–Hf": 2.8, "Ni–Ge": 2.81, "Ni–Ni": 3.69, "Hf–Ge": 3.7}, "lowest_mixture_of_other_formulas": [{"formula": "Ni2GeO4", "space_group": "Fd-3m", "share_of_atoms": 0.7, "formation_energy_eV_per_atom": -1.587, "structure_is_from": "the Materials Project"}, {"formula": "HfO2", "space_group": "P2_1/c", "share_of_atoms": 0.3, "formation_energy_eV_per_atom": -3.9, "structure_is_from": "the Materials Project"}], "energy_above_that_mixture_meV_per_atom": 88}, "notes_on_the_results": {"notes": ["Through its 6 O, Ni1 shares a face with 1 Hf, edges with 3 Ge, and corners with 6 Ni (Ni–O–Ni 125 to 131°) and 3 Hf. Through its 6 O, Ni2 shares a face with 1 Ge, edges with 3 Hf, and corners with 6 Ni (Ni–O–Ni 125 to 131°) and 3 Ge. Through its 6 O, Hf shares a face with 1 Ni, edges with 3 Ni, and corners with 3 Ni and 6 Ge. Through its 6 O, Ge shares a face with 1 Ni, edges with 3 Ni, and corners with 3 Ni and 6 Hf.", "The formation energy is relative to Ni's fitted energy, hcp Hf, diamond Ge and O₂'s fitted energy.", "Its opposed Ni moments are equal, as in an antiferromagnet, and it counts as ferrimagnetic only because no symmetry relates their sites.", "Occupations of the d shells' natural orbitals, out of 1 for each spin, with U = 2.4 eV on Ni: Ni1, majority 1.00 × 2, 0.99 × 3 and minority 0.99 × 3, 0.15 × 2; Ni2, majority 1.00 × 2, 0.99 × 3 and minority 0.99 × 3, 0.15 × 2.", "The band gap is indirect, from a point near k = (0, 0, 0.15) to a point near k = (0.12, 0.25, 0.88). Both edges of the gap belong to the spin of the positive moments. The least direct gap within one spin lies at a point near k = (0.27, 0.16, 0.52). Here k is in the reciprocal axes of the conventional cell."]}, "run_times": {"relaxation_and_ground_state": ["The learned potential PET-OMat, first guess at the structure, which DFT may not use (10 atoms): 7 s on 4 vCPUs (AMD EPYC).", "r²SCAN+U single point, 10 runs: from 6 s (10 atoms, 4×4×4 k-mesh, light settings) to 27 s (20 atoms, 32 k-points, spin-polarised, light settings) on 4 vCPUs (AMD EPYC), summing to 2.6 min.", "r²SCAN+U single point, 4 runs (spin-polarised): from 8 s (10 atoms, 8×8×8 k-mesh) to 15 s (10 atoms, 432 k-points) on 16 vCPUs (AMD EPYC), summing to 47 s.", "r²SCAN+U relaxation, 2 runs (10 atoms, 98 k-points, spin-polarised): 10 s (6 steps) and 10 s (5 steps) on 16 vCPUs.", "r²SCAN+U single point with band energies, 3 runs (10 atoms, 8×8×8 k-mesh, spin-polarised): from 12 s (bands at 7 k-points) to 16 s (bands at 90 k-points) on 16 vCPUs (AMD EPYC), summing to 42 s.", "r²SCAN+U single point with band energies (10 atoms, 4×4×4 k-mesh, bands at 19 k-points, spin-polarised): 15 s on 4 vCPUs (AMD EPYC).", "r²SCAN+U+SOC single point with band energies (10 atoms, 4×4×4 k-mesh, bands at 19 k-points): 12 s on 16 vCPUs (AMD EPYC).", "Together these used 44 vCPU-minutes."]}}